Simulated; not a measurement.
{"formula": "Ag2CdSnSe2S2", "space_group": "Fmm2", "property": "vacancy", "of": {"defect": "S vacancy", "charge": 0}, "method": {"name": "r²SCAN+rVV10 supercell, relaxed in a fixed cell", "program": "dft", "known_error": "In 25 pure metals the vacancy's energy was 0.3 eV from the measured one on average and up to 1.1 eV off, and five vacancies other than O's in compounds with a gap were 0.2 to 1.1 eV too low; no alloy or metallic compound was checked, and of magnetic compounds only two oxides, whose O vacancies were 0.3 and 0.9 eV too high."}, "notes": ["It is in a supercell of 64 atoms that repeats every 11.7 Å.", "In the compound the chemical potential of S is at most its element's, and wherever it is lower, the vacancy costs less by as much.", "Only the neutral defect was calculated, though in a crystal with a gap a charged one may cost less.", "The values leave out spin–orbit coupling.", "The remaining notes are on the crystal's structure and ground state.", "r²SCAN+rVV10 puts Cu's and Ag's filled d levels too high, so such a compound's gap is typically 0.6 to 1.1 eV too narrow, and can close."], "structure": {"cell": {"a": 8.147, "b": 8.372, "c": 12.096}, "sites": [["Ag", "8b", 0.25, 0.25, 0], ["Cd", "4a", 0, 0, 0.2307], ["Sn", "4a", 0, 0, 0.7364], ["Se", "8c", 0, 0.2445, 0.8604], ["S", "8d", 0.2376, 0, 0.6143]], "relaxed_in": "r²SCAN+rVV10", "starting_structure": "a calculated one from the Open Quantum Materials Database"}, "values": {"formation_energy_with_its_atom_put_in_its_element_eV": 1.67, "the_same_with_no_atom_moved_eV": 2.79, "element_as": "orthorhombic S₈ (space group Fddd)", "change_of_net_moment_muB": 0.0}, "ground_state": {"method": "r²SCAN+rVV10", "program": "dft", "energy_above_hull_meV_per_atom": 24, "magnetic_order": "none"}, "notes_on_the_results": {"notes": ["Relaxing moves the nearest atoms: 1 Sn by 0.58 Å inwards; 2 Ag by 0.79 Å inwards; 1 Cd by 0.64 Å outwards. The distances that shorten by 0.4 Å or more, to under 3.6 Å, are 1 Ag–Ag from 4.19 to 2.83 Å and 2 Ag–Sn from 4.09 to 2.89 Å.", "The crystal's gap in r²SCAN+rVV10 is 0.31 eV, and the vacancy leaves no level deep in it, and no free electrons or holes. Its filled levels lie in the valence band or near it, so any electrons that it frees lie that low, which doesn't rule out a deep donor.", "A learned potential (PET-OMat) gave DFT its first guess. It also pushed the atoms around this vacancy to look for other minima, and the lowest that it reached in that way led DFT to a higher form. From the undistorted crystal, DFT reached the same energy. Also relaxed: the same site from a pushed guess, 0.18 eV higher (its largest move is Cd's 0.71 Å and its shortest new contact is Ag–Sn at 2.79 Å)."]}, "run_times": {"this_property": ["The learned potential PET-OMat, relaxations of a supercell with a vacancy (63 atoms, 1 defect position): 67 s on 16 vCPUs (Intel Xeon).", "r²SCAN+rVV10 relaxation in a fixed cell, 4 runs (9 k-points): from 91 s (63 atoms, 10 steps) to 2.7 min (63 atoms, 11 steps) on 16 vCPUs (Intel Xeon), summing to 8.4 min.", "r²SCAN+rVV10 single point, 8 runs (63 atoms): from 41 s (9 k-points) to 2.5 min (32 k-points) on 16 vCPUs (Intel Xeon), summing to 12 min.", "r²SCAN+rVV10 single point (8 atoms, 72 k-points): 17 s on 4 vCPUs (Intel Xeon).", "Together these used 5.8 vCPU-hours.", "Its runs, timed or not, include those on the perfect crystal, but not any shared ones behind its element's energy."]}}